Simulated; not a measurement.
{"material": "amorphous Si₈₅Al₁₅ oxide", "family": "silicate glasses and oxynitrides", "design": {"base": "Si", "second": "Al", "second_percent": 15, "third": null, "third_percent": 0, "fourth": null, "fourth_percent": 0, "nitrogen": 0}, "nominal_atomic_percent": {"Al": 5.13, "O": 65.81, "Si": 29.06}, "method": "The learned potential PET-MAD-S 1.6 cooled 6 melts of about 100 atoms (starting temperature 4300 to 4500 K) at 94 to 99 K/ps, with its pressure corrected to DFT's, to 45% of their starting temperature, and then to 300 K in a few ps. r²SCAN+rVV10 then relaxed each glass's atoms and volume at 0 K. Springs kept the hot anions from pairing. So fast a quench leaves more disorder than a real glass has, and the composition may really crystallise or unmix. VASP then calculated the cells in r²SCAN+rVV10 at one k-point, without spin. A learned potential proposes how the ions follow a strain or a field, and directions in which it slides are pinned. That can leave one cell's modulus a fifth too high. The moduli are Voigt's averages, an upper bound. Neighbours are counted within 1.32 times the cation's usual distance to its three nearest anions, and their means are over the cations. The mean bond length averages each kind of bond's median. The formation energy is from the elements' crystals and molecules, with no correction. The electrons' responses are plain r²SCAN's. The spectrum is of independent electrons on a finer mesh, with the empty bands raised by HSE06's shift. Tauc's line is fitted where α is 30,000 to 200,000 per cm, and no gap is given where it ends well below the cells' lowest transitions. The index is at 633 nm, from ε∞ in a finite field, with that spectrum's dispersion.", "check_against_measurements": {"summary": "Against measurements on dense films and bulk glasses of oxides and oxynitrides, this method's mean error, and its root-mean-square error in a change, were: density 1% low and 5% (45 cases); Young's modulus 18% low and 21% (29 cases); index 1% high and 3% (34 cases); dielectric constant κ 3% low and 37% (76 cases); Tauc gap 13% low and 23% (31 cases, and 1 with no value). Over amorphous materials of all sorts, they were 1% high and 2% for 50 bond lengths, and 1% high and 13% for 53 coordination numbers. No formation energy or thermal conductivity was compared.", "properties": {"density": {"bar": "met", "least_change_taken_as_resolved": "12%"}, "Young's modulus": {"bar": "missed, with an error in a change of 21% (23% among films), against a bar of 11% and 64% for predicting no change", "least_change_taken_as_resolved": "26%"}, "refractive index": {"bar": "missed, with an error in a change of 4.1% among films, against a bar of 3.5% and 19% for predicting no change", "least_change_taken_as_resolved": "7%"}, "dielectric constant κ": {"bar": "missed, with an error in a change of 37% (45% among films), against a bar of 15% and 90% for predicting no change", "least_change_taken_as_resolved": "57%"}, "Tauc gap": {"bar": "missed, with an error in a change of 23%, against a bar of 9% and 39% for predicting no change", "least_change_taken_as_resolved": "26%"}, "mean bond length": {"bar": "missed, with an error in a change of 2.7% among films, against a bar of 2% and 22% for predicting no change", "least_change_taken_as_resolved": "4%"}, "mean coordination number": {"bar": "missed, with an error in a change of 13% (15% among films), against a bar of 10% and 69% for predicting no change", "least_change_taken_as_resolved": "17%"}}}, "density_g_per_cm3": {"mean": 2.341, "standard_error": 0.025, "cells": 6}, "youngs_modulus_gpa": {"mean": 73.49, "standard_error": 4.026, "cells": 6}, "refractive_index": {"mean": 1.486, "standard_error": 0.006, "cells": 4}, "static_dielectric_constant": {"mean": 4.195, "standard_error": 0.073, "cells": 4}, "tauc_gap_ev": {"mean": 7.245, "standard_error": 0.103, "cells": 4}, "mean_coordination": {"mean": 4.02, "standard_error": 0.013, "cells": 6}, "mean_bond_length_angstrom": {"mean": 1.636, "standard_error": 0.002, "cells": 6}, "formation_energy_ev_per_atom": {"mean": -2.975, "standard_error": 0.007, "cells": 6}, "neighbours": {"Al": {"O": {"number": 4.1, "median_distance_angstrom": 1.742}}, "O": {"Al": {"number": 0.313, "median_distance_angstrom": 1.742}, "Si": {"number": 1.774, "median_distance_angstrom": 1.618}}, "Si": {"O": {"number": 4.006, "median_distance_angstrom": 1.618}}}, "spectrum": {"note": "Near and below the gap it includes the defect states that so fast a quench leaves.", "photon_energy_ev": [6.2, 6.7, 7.2, 7.7, 8.2, 8.7, 9.2, 9.7, 10.2], "epsilon_2": [0.0, 0.004, 0.021, 0.065, 0.147, 0.28, 0.458, 0.688, 0.95]}, "notes_on_the_results": {"remarks": ["HSE06's highest filled and lowest empty levels at Γ, which may be a defect's, lie 6.00, 6.79, 6.18, 6.56 eV apart in the cells. It puts the six levels on each side of the gap 1.15 eV further apart, on average, than r²SCAN does.", "Tauc's line is fitted to the cells' mean r²SCAN spectrum of independent electrons, raised by that much, where α is 30,000 to 200,000 cm⁻¹. α first reaches 10,000 cm⁻¹ at 7.55 eV and 100,000 cm⁻¹ at 9.00 eV.", "The cells' own indices are 1.495, 1.482, 1.495, 1.473, and those cells' mean density is 2.309 g/cm³."]}, "run_times": ["melt and quench on the learned potential PET-MAD-S 1.6 (with VASP's single points, to correct its pressure), 4 runs (97 to 102 atoms): 5,007 to 5,556 s each on 4 vCPUs (AMD EPYC).", "r²SCAN+rVV10 relaxation in VASP, 6 runs (97 to 102 atoms): 191 to 400 s each on 16 vCPUs (AMD EPYC, Intel Xeon).", "r²SCAN response to a field in VASP, 4 runs (97 to 102 atoms): 709 to 927 s each on 16 vCPUs (AMD EPYC, Intel Xeon).", "r²SCAN+rVV10 force constants in VASP, 4 runs (97 to 102 atoms): 413 to 784 s each on 16 vCPUs (AMD EPYC, Intel Xeon).", "r²SCAN+rVV10 elastic constants in VASP, 6 runs (97 to 102 atoms): 454 to 1,148 s each on 16 vCPUs (AMD EPYC, Intel Xeon).", "HSE06 levels in VASP, 4 runs (97 to 102 atoms): 81 to 132 s each on 16 vCPUs (AMD EPYC, Intel Xeon).", "r²SCAN optical spectrum in VASP, 4 runs (97 to 102 atoms): 403 to 768 s each on 16 vCPUs (AMD EPYC, Intel Xeon).", "r²SCAN response to a field in VASP (again, by damped steps, as the Born charges had missed their sum rule) (97 atoms): 1,264 s on 16 vCPUs (AMD EPYC).", "melt and quench on the learned potential PET-MAD-S 1.6, 2 runs (102 atoms): 7,763 to 7,839 s each on 4 vCPUs (AMD EPYC)."]}